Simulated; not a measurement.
{"formula": "Pb4Zr3TiO12", "space_group": "P1", "property": "phonon spectrum", "method": {"name": "harmonic phonons by finite displacements in r²SCAN", "program": "The DFT code for the forces and phonopy 4.13 for the interpolation, with our own scripts for the force constants and sums", "known_error": "In our tests of r²SCAN on insulators without moments, the highest optical frequency at Γ, without any longitudinal shift, was typically 1.3% from the measured one (91 crystals) and the entropy at 298 K 1.2% (62), with nine in ten within about 6 and 4%, but one soft polar mode was 30% too low."}, "notes": ["The force constants are from frozen waves at 8 distinct wavevectors, on a superlattice that is at least 11 Å across. One further wave was calculated apart, and the interpolation doesn't use it.", "The LO–TO splitting is from Born charges and ε∞ found by perturbation theory with r²SCAN.", "The sums over the modes are given whether or not the crystal survives to each temperature, and leave out anharmonicity and thermal expansion.", "An instability between the calculated wavevectors could be missed, as could a weak one to a uniform strain.", "The Debye temperature is that of a Debye spectrum with the same mean frequency, and can lie far from the usual one, which rests on the sound waves.", "Wavevectors q are in the reciprocal axes of the conventional cell.", "The vibrations are calculated without spin–orbit coupling, which can shift them with such heavy atoms.", "The remaining notes are on the crystal's structure and ground state.", "In a wide-gap oxide of Ti, V, Nb, Ta, Mo or W, the gap in r²SCAN is typically 0 to 15% below the measured edge of absorption, by our tests.", "With spin–orbit coupling a gap in r²SCAN is usually too narrow, so it needn't be nearer the real one than the gap without."], "caution": "Some of these results are doubtful; see the notes after them.", "values": {"has_imaginary_modes": false, "highest_frequency_cm-1": 800, "optical_frequencies_at_gamma_cm-1": [31, 44, 51, 53, 54, 57, 66, 68, 71, 78, 83, 93, 126, 132, 145, 147, 150, 159, 167, 200, 204, 209, 213, 218, 227, 233, 240, 250, 254, 258, 270, 278, 284, 284, 292, 294, 304, 307, 331, 340, 344, 346, 385, 396, 401, 486, 490, 512, 529, 539, 542, 557, 561, 567, 738, 748, 800], "frequencies_at_zone_boundary_cm-1": {"q = (0, 0, 1/2)": [18, 34, 40, 44, 46, 47, 53, 55, 70, 73, 82, 85, 93, 101, 103, 111, 130, 134, 150, 160, 163, 169, 178, 180, 206, 222, 224, 238, 244, 248, 256, 265, 270, 276, 279, 280, 287, 296, 298, 314, 319, 343, 347, 359, 379, 386, 397, 407, 489, 507, 529, 535, 543, 555, 560, 567, 683, 713, 771, 797], "q = (0, 1/2, 1/2)": [22, 33, 41, 42, 44, 49, 51, 58, 78, 80, 82, 86, 114, 120, 134, 146, 149, 156, 159, 176, 181, 183, 190, 198, 202, 212, 214, 228, 234, 242, 257, 263, 270, 275, 279, 284, 295, 303, 309, 310, 316, 327, 341, 350, 422, 427, 435, 448, 476, 487, 503, 518, 523, 537, 548, 563, 714, 733, 745, 772], "q = (1/2, 0, 1/2)": [24, 36, 40, 46, 53, 56, 60, 67, 69, 71, 78, 83, 96, 123, 130, 131, 139, 151, 153, 166, 203, 204, 214, 220, 225, 227, 232, 234, 239, 245, 251, 256, 268, 272, 279, 285, 287, 294, 299, 304, 319, 326, 345, 369, 392, 399, 420, 446, 473, 478, 514, 526, 536, 544, 559, 570, 709, 739, 748, 770], "q = (0, 1/2, 0)": [25, 34, 36, 37, 38, 42, 56, 64, 76, 79, 81, 85, 96, 126, 131, 149, 150, 154, 161, 163, 166, 169, 205, 207, 212, 221, 223, 227, 234, 237, 248, 256, 263, 263, 272, 288, 294, 298, 306, 315, 321, 332, 349, 354, 421, 432, 438, 452, 472, 481, 511, 516, 525, 529, 543, 565, 711, 737, 747, 773], "q = (1/2, 1/2, 1/2)": [29, 32, 40, 46, 53, 56, 61, 66, 70, 72, 77, 82, 95, 127, 128, 129, 138, 150, 156, 164, 198, 204, 211, 217, 223, 224, 228, 232, 238, 246, 250, 255, 264, 270, 279, 285, 290, 292, 301, 304, 322, 330, 339, 366, 397, 400, 425, 438, 477, 482, 517, 524, 533, 544, 556, 567, 711, 738, 750, 771], "q = (1/2, 1/2, 0)": [32, 37, 42, 48, 51, 56, 60, 66, 72, 75, 77, 78, 117, 124, 127, 143, 152, 156, 164, 174, 186, 193, 198, 203, 208, 215, 233, 237, 243, 250, 259, 260, 270, 272, 278, 284, 288, 295, 309, 314, 318, 325, 337, 360, 397, 409, 418, 422, 488, 499, 512, 521, 529, 541, 554, 569, 712, 737, 747, 771], "q = (1/2, 0, 0)": [36, 37, 41, 47, 51, 53, 63, 66, 73, 74, 77, 79, 120, 124, 126, 141, 149, 157, 164, 180, 183, 189, 193, 205, 214, 226, 230, 234, 244, 255, 258, 263, 271, 274, 276, 284, 290, 293, 303, 313, 317, 330, 344, 362, 393, 409, 414, 428, 482, 501, 505, 523, 534, 539, 558, 572, 715, 729, 748, 770]}, "dispersion_cm-1": {"(ζ, 0, 0)": {"ζ = 0": [0, 0, 0, 36, 43, 51, 53, 55, 57, 67, 68, 74, 83, 93, 115, 126, 133, 145, 147, 151, 159, 167, 203, 209, 212, 217, 227, 228, 237, 248, 252, 257, 267, 278, 282, 284, 291, 294, 299, 306, 331, 339, 342, 346, 385, 395, 399, 407, 490, 512, 519, 538, 541, 553, 561, 566, 676, 739, 748, 800], "ζ = 1/4*": [31, 36, 42, 45, 47, 52, 56, 60, 69, 71, 75, 86, 97, 108, 128, 133, 143, 150, 158, 160, 173, 178, 188, 200, 214, 222, 230, 234, 239, 249, 253, 259, 270, 277, 280, 287, 291, 294, 304, 308, 323, 336, 339, 359, 384, 399, 407, 421, 486, 500, 513, 531, 539, 547, 558, 570, 694, 735, 743, 792], "ζ = 1/2": [36, 37, 41, 47, 51, 53, 63, 66, 73, 74, 77, 79, 120, 124, 126, 141, 149, 157, 164, 180, 183, 189, 193, 205, 214, 226, 230, 234, 244, 255, 258, 263, 271, 274, 276, 284, 290, 293, 303, 313, 317, 330, 344, 362, 393, 409, 414, 428, 482, 501, 505, 523, 534, 539, 558, 572, 715, 729, 748, 770]}, "(0, ζ, 0)": {"ζ = 0": [0, 0, 0, 31, 44, 51, 53, 54, 57, 67, 69, 77, 80, 84, 93, 126, 132, 147, 149, 150, 159, 168, 200, 204, 209, 213, 219, 228, 235, 242, 250, 258, 267, 278, 284, 284, 291, 294, 302, 306, 331, 337, 340, 346, 385, 395, 398, 446, 487, 490, 512, 529, 539, 551, 559, 566, 665, 741, 748, 800], "ζ = 1/4*": [16, 18, 34, 42, 46, 49, 55, 61, 70, 75, 78, 86, 106, 109, 115, 119, 134, 151, 158, 163, 165, 175, 191, 200, 207, 210, 219, 227, 228, 243, 263, 267, 270, 275, 280, 286, 290, 296, 302, 308, 311, 336, 345, 350, 402, 413, 416, 453, 482, 491, 505, 520, 532, 541, 556, 562, 689, 728, 754, 791], "ζ = 1/2": [25, 34, 36, 37, 38, 42, 56, 64, 76, 79, 81, 85, 96, 126, 131, 149, 150, 154, 161, 163, 166, 169, 205, 207, 212, 221, 223, 227, 234, 237, 248, 256, 263, 263, 272, 288, 294, 298, 306, 315, 321, 332, 349, 354, 421, 432, 438, 452, 472, 481, 511, 516, 525, 529, 543, 565, 711, 737, 747, 773]}, "(0, 0, ζ)": {"ζ = 0": [0, 0, 0, 31, 44, 51, 53, 56, 61, 66, 68, 71, 78, 92, 121, 126, 132, 145, 148, 150, 159, 167, 200, 205, 213, 218, 227, 233, 240, 243, 250, 257, 269, 277, 280, 284, 291, 292, 304, 307, 331, 339, 344, 346, 384, 385, 399, 405, 486, 512, 529, 533, 542, 556, 560, 567, 674, 739, 751, 800], "ζ = 1/4*": [15, 24, 32, 43, 45, 48, 53, 54, 59, 69, 75, 80, 83, 91, 118, 124, 126, 142, 147, 152, 161, 168, 191, 199, 205, 216, 225, 237, 242, 247, 256, 262, 270, 274, 278, 280, 288, 296, 303, 311, 322, 343, 345, 353, 382, 385, 397, 406, 487, 509, 529, 534, 542, 556, 560, 567, 678, 724, 764, 798], "ζ = 1/2": [18, 34, 40, 44, 46, 47, 53, 55, 70, 73, 82, 85, 93, 101, 103, 111, 130, 134, 150, 160, 163, 169, 178, 180, 206, 222, 224, 238, 244, 248, 256, 265, 270, 276, 279, 280, 287, 296, 298, 314, 319, 343, 347, 359, 379, 386, 397, 407, 489, 507, 529, 535, 543, 555, 560, 567, 683, 713, 771, 797]}}, "density_of_states": {"bin_width_cm-1": 40, "percent_of_modes": [4, 14, 5, 8, 8, 9, 10, 10, 5, 2, 5, 1, 5, 6, 2, 0, 0, 2, 3, 2]}, "mean_frequency_cm-1": 282, "mean_frequency_by_element_cm-1": {"Pb": 69, "Zr": 224, "Ti": 303, "O": 365}, "debye_temperature_of_the_mean_frequency_K": 541, "widest_gap_cm-1": 93, "branch_groups": [{"branches": 44, "range_cm-1": [0, 369], "kinetic_energy_percent": {"O": 48, "Pb": 27, "Zr": 19}}, {"branches": 4, "range_cm-1": [379, 453], "kinetic_energy_percent": {"O": 88}}, {"branches": 8, "range_cm-1": [472, 572], "kinetic_energy_percent": {"O": 92}}, {"branches": 4, "range_cm-1": [665, 800], "kinetic_energy_percent": {"O": 95}}], "zero_point_energy_meV_per_atom": 52.4, "vibrational_free_energy_meV_per_atom": {"50 K": 52, "100 K": 48, "200 K": 33, "298 K": 9, "600 K": -102, "1000 K": -307}, "vibrational_entropy_J_per_K_mol_atoms": {"50 K": 3.9, "100 K": 9.5, "200 K": 19.4, "298 K": 27.1, "600 K": 42.8, "1000 K": 55.1}, "isochoric_heat_capacity_J_per_K_mol_atoms": {"50 K": 5.5, "100 K": 10.9, "200 K": 17.6, "298 K": 20.7, "600 K": 23.7, "1000 K": 24.5}, "isochoric_specific_heat_at_298_K_J_per_g_K": 0.308, "mean_on_site_force_constant_N_per_m": {"Pb": 93, "Zr": 337, "Ti": 311, "O": 158}, "rms_displacement_along_one_axis_at_298_K_Å": null, "rms_displacement_along_one_axis_at_0_K_Å": null, "rms_displacement_by_axis_at_298_K_Å": null}, "structure": {"cell": {"a": 5.81, "b": 5.876, "c": 10.075, "alpha": 73.4, "beta": 90.15, "gamma": 60.12}, "sites": [["Pb", "1a", 0, 0, 0], ["Pb", "1a", 0.2376, 0.5019, 0.7444], ["Pb", "1a", 0.4798, 0.0087, 0.476], ["Pb", "1a", 0.7277, 0.5178, 0.2364], ["Zr", "1a", 0.1369, 0.6946, 0.3721], ["Zr", "1a", 0.6442, 0.6903, 0.8777], ["Zr", "1a", 0.892, 0.1885, 0.6255], ["Ti", "1a", 0.3901, 0.1994, 0.1219], ["O", "1a", 0.0122, 0.8871, 0.5159], ["O", "1a", 0.0321, 0.3847, 0.0228], ["O", "1a", 0.0361, 0.3901, 0.4848], ["O", "1a", 0.2971, 0.8864, 0.7402], ["O", "1a", 0.3059, 0.9024, 0.2602], ["O", "1a", 0.3111, 0.3876, 0.2541], ["O", "1a", 0.5038, 0.9061, 0.0148], ["O", "1a", 0.5144, 0.39, 0.5116], ["O", "1a", 0.5263, 0.3901, -0.0004], ["O", "1a", 0.7748, 0.9036, 0.2382], ["O", "1a", 0.8227, 0.8853, 0.7706], ["O", "1a", 0.82, 0.3858, 0.7708]], "relaxed_in": "r²SCAN", "starting_structure": "a calculated one from the Materials Project"}, "ground_state": {"method": "r²SCAN", "program": "dft", "energy_above_hull_meV_per_atom": 35, "magnetic_order": "none"}, "notes_on_the_results": {"notes": ["No mode is imaginary at the wavevectors that were calculated. Between them the interpolation dips to 11i cm⁻¹ in a few modes, which is probably its own error. Calculated directly at q = (1/8, 1/4, 1/8), where it gave 10i, the lowest mode is 15 cm⁻¹. At its other dips, calculated directly, the lowest mode is 12 cm⁻¹ at q = (0, 1/8, −1/4).", "The optical frequencies at Γ are without the shift of the longitudinal modes, which takes none above the highest.", "The zone's boundary is listed only where a wave doubles the cell. The softest mode there has 85% of its kinetic energy on Pb, and moves the atoms mostly along a. Pb moves furthest.", "The displacements are unsettled and may be far off, and the sums at 50 to 200 K are less sure than the rest, since they rest on the longest waves, which the interpolation makes too soft.", "The dispersion's lines are in the reciprocal axes of the conventional cell, and run from Γ up to the wave that doubles the primitive cell. A point with * is interpolated, which is least sure for the lowest branches, and can make a real mode imaginary. At ζ = 0 the longitudinal modes have their shift for that direction. Here the interpolation may well make the lowest modes too soft."]}, "run_times": {"this_property": ["r²SCAN single point, 663 runs: from 10 s (20 atoms, 96 k-points) to 3.2 min (160 atoms, 9 k-points) on 16 vCPUs, summing to 8.6 h.", "r²SCAN DFPT permittivity and Born charges with their ground state (20 atoms, 32 k-points, further k-points of its own for the field's response): 74 s on 16 vCPUs (AMD EPYC).", "phonopy, phonon spectrum and thermal properties from given force constants (20 atoms): 31 s on 4 vCPUs (Intel Xeon).", "phonopy, phonon density of states from given force constants (20 atoms): 11 s on 4 vCPUs (Intel Xeon).", "phonopy, phonon dispersion from given force constants (20 atoms): 1 s on 4 vCPUs (Intel Xeon).", "Together these used 139 vCPU-hours."]}}